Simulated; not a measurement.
{"formula": "Ti2CN", "space_group": "R-3m", "property": "Raman spectrum", "method": {"name": "harmonic modes at Γ, from force constants by perturbation theory in r²SCAN", "program": "The DFT code, with our own scripts for the modes and their symmetries", "known_error": "In our tests on 8 metals, half of 23 measured Raman lines were met within 2.1%, but three were 13 to 15% off."}, "notes": ["The lines' areas aren't calculated.", "The k-points can move a metal's low modes far: in our tests a denser mesh raised one by half in one metal, and made a large imaginary one real in another."], "caution": "Some of these results are doubtful; see the notes after them.", "structure": {"cell": {"a": 3.023, "c": 14.855}, "sites": [["Ti", "6c", 0, 0, 0.2508], ["C", "3a", 0, 0, 0], ["N", "3b", 0, 0, 0.5]], "relaxed_in": "r²SCAN", "starting_structure": "a calculated one from the Materials Project"}, "values": {"lines_allowed_by_symmetry": 2, "strongest_line_cm-1": null, "strongest_line_percent_of_area": null, "strongest_line_efficiency_1e-9_per_cm_per_sr": null, "total_efficiency_1e-9_per_cm_per_sr": null, "lines": [{"frequency_cm-1": 220, "symmetry": "Eg", "kinetic_energy_and_motion": "Ti 100%"}, {"frequency_cm-1": 424, "symmetry": "A1g", "kinetic_energy_and_motion": "Ti 100%"}], "optical_modes_by_where_symmetry_allows_them": {"Raman": "A1g + Eg", "infrared": "2A2u + 2Eu"}}, "ground_state": {"method": "r²SCAN", "program": "dft", "energy_above_hull_meV_per_atom": 8, "magnetic_order": "none"}, "notes_on_the_results": {"notes": ["In r²SCAN the crystal has no gap, so any laser would be in resonance.", "A separate calculation of its harmonic spectrum, by frozen waves, found no imaginary mode at its own wavevectors.", "The remaining notes are on the crystal's structure and ground state.", "The crystal lies 8 meV per atom above another structure of this formula, one from our own calculations in space group I4_1/amd."]}, "run_times": {"this_property": ["r²SCAN DFPT Γ-point phonons with their ground state (4 atoms, 5,324 k-points): 2.6 min on 16 vCPUs (AMD EPYC)."]}}